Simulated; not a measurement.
{"formula": "Tl", "space_group": "P6_3/mmc", "property": "the elastic constants, and the bulk, shear and Young's moduli", "method": {"name": "small strains, starting from the crystal as relaxed in SCAN", "program": "VASP 6.6.1", "run_in": "SCAN", "as_run": ["VASP strained the relaxed crystal, in SCAN."], "in_general": "The cell is strained slightly along each independent direction, its atoms are relaxed, and the elastic constants are read from the stresses, in the ground state's own method and magnetic order. The moduli are Hill's means for a dense polycrystal at 0 K. They say how a perfect crystal gives at first, and nothing of when it yields or breaks. Our DFT code, VASP or ABINIT gives the forces and stresses, and our own scripts fit the constants to them. Outside our DFT code they also relax the atoms, and they correct VASP's stress for its cutoff."}, "notes": ["VASP strained the relaxed crystal, in SCAN."], "caution": "Some of these results are doubtful; see the notes after them.", "values": {"bulk_modulus_in_GPa": 33, "shear_modulus_in_GPa": 5, "Young's_modulus_in_GPa": 14}, "structure": {"cell": {"a": 3.519, "c": 5.514}, "sites": [["Tl", "2c", "1/3", "2/3", 0.25]], "relaxed_in": "SCAN", "starting_structure": "a measured one from the Crystallography Open Database"}, "notes_on_the_results": {"notes": ["Elastic constants in GPa (atoms relaxed under strains of about 2%, x along a and y in the plane of a and b): C₁₁ = 36.4, C₁₂ = 31.6, C₁₃ = 28.3, C₃₃ = 53.8, C₄₄ = 7.4.", "A polycrystal, by Hill's mean: bulk modulus 33.3 GPa, shear modulus 5.1 GPa, Young's modulus 14.4 GPa, Poisson's ratio 0.43. The crystal is so anisotropic that the mean is only a rough guide, since Reuss's and Voigt's bounds put the shear modulus between 4.1 and 6.0 GPa."]}, "run_times": {"this_calculation": ["The learned potential PET-OMat, finite-difference Hessian to precondition DFT's relaxation, 4 runs (2 atoms): 1 to 8 s each on 4 vCPUs (AMD EPYC), summing to 18 s.", "VASP, SCAN relaxation in a fixed cell for the elastic constants, 2 runs (2 atoms, 7,935 k-points, 1 step): 78 s to 2.0 min each on 16 vCPUs (AMD EPYC).", "VASP, SCAN relaxation in a fixed cell for the elastic constants, 2 runs (2 atoms, 7,935 k-points): 16 min (3 steps) and 16 min (4 steps) on 32 vCPUs.", "Together these used 18 vCPU-hours."]}}